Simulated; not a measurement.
{"formula": "Ti4GaAs", "space_group": "P4/mcc", "property": "optical response and colour of a metal", "method": {"name": "r²SCAN", "program": "dft", "known_error": "In our tests on 21 metals, its reflectance near 633 nm missed the measured one by 4 percentage points in the median, but by 19 to 28 in copper, TiN and AuAl₂, and in an earlier test by 38 in VN."}, "notes": ["The spectrum is that of independent particles, without local fields or spin–orbit coupling. The free electrons' damping isn't calculated, but taken as 0.1 eV. The transitions between bands are smeared by 0.1 eV, and their lifetimes, which would smooth peaks and dips, are left out.", "A reflectance is a flat surface's at normal incidence, and the colour is that of its mirror reflection in daylight. They and ε are means over polarisations. The film is free-standing and has that mean ε, and the sunlight is AM1.5G. The sphere is far smaller than the wavelength, and a value for a range is a mean over photon energy.", "The lowest plasmon is taken as the first energy at which ε₁ rises through zero with an ε₂ under 2, or under 5 if that zero is sharp. The strongest peak of energy loss can lie far higher. Over 8 eV ε₁ often grazes zero, so the plasmon can be many eV wide, and another zero could have counted. Its energy hasn't been tested against measurement."], "values": {"unscreened_plasma_energy_of_free_electrons_eV": 2.92, "least_unscreened_plasma_energy_over_polarisations_eV": 2.27, "polarisation_of_plasmon_and_onset": "along c", "lowest_plasmon_eV": 17.82, "interband_onset_eV": null, "reflectance_percent": {"450 nm": 49, "550 nm": 53, "633 nm": 56, "650 nm": 56}, "permittivity_at_633_nm": {"ε1": 0.55, "ε2": 23}, "interband_ε2": {"0.5 eV": 52, "0.75 eV": 45, "1 eV": 34, "1.25 eV": 28, "1.5 eV": 25, "2 eV": 23, "3 eV": 11, "5 eV": 9.0}, "colour_CIELAB": {"L*": 78, "a*": 0, "b*": 5, "C*": 5}, "sunlight_absorbed_by_an_opaque_piece_percent": 43, "daylight_through_a_10_nm_film_percent": 24, "width_of_hyperbolic_range_eV": 0.0, "absorption_of_a_small_sphere_in_water_um2_per_um3": {"400 to 700 nm": 17, "700 to 1350 nm": 4.9}, "mean_interband_ε2_from_800_to_2500_nm": 35}, "structure": {"cell": {"a": 6.161, "c": 5.108}, "sites": [["Ti", "8m", 0.1531, 0.3501, 0], ["Ga", "2a", 0, 0, 0.25], ["As", "2c", 0.5, 0.5, 0.25]], "relaxed_in": "r²SCAN", "starting_structure": "a guess, made by putting other elements into a structure that a learned potential had relaxed, and scaling its cell"}, "ground_state": {"method": "r²SCAN", "program": "dft", "energy_above_hull_meV_per_atom": 100, "magnetic_order": "none"}, "notes_on_the_results": {"notes": ["The free electrons' plasma energy is 2.92 eV (2.3 across c and 3.9 along c). The plasmon is given for light polarised along c, where the crystal conducts best. That polarisation's ε₁ first rises through zero at 2.91 eV, but with an ε₂ of 9.2 that is too damped to count as a plasmon. The lowest zero that is sharp, or has little loss, is the plasmon at 17.82 eV.", "For light polarised along c, the ε₂ of the transitions between bands is already over 1 at 0.3 eV, the lowest energy that is looked at, so no onset is given. A clear window, in which it stays under 1 just above the plasmon, is looked for only where the plasmon lies under 5 eV.", "At 633 nm, by axis, ε is 2.5 + 25i across c and −3.3 + 18i along c.", "The absorption of a small sphere of it in water has no strong, clear peak between 0.5 and 5 eV, but rises to 49 μm² per μm³ by 5 eV. The sphere's plasmon needs ε₁ near −3.5 and a small ε₂.", "From 0.45 eV to 2.05 eV, ε₁ is negative for one polarisation and positive for another, and that is the widest of several such stretches. But to count as hyperbolic it has to be larger in size than ε₂ in both, and no such range is 0.05 eV wide. Within that stretch it comes nearest at 0.96 eV, where ε is 12 + 32i across c and −28 + 43i along c."]}, "run_times": {"this_property": ["r²SCAN single point with independent-particle optics (12 atoms, 300 k-points, 150-point k-mesh for the optics, 176 bands, k·p interpolation between the k-points): 1.8 min on 4 vCPUs (Intel Xeon)."]}}